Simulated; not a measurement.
{"formula": "KAu4In2", "space_group": "I4/mcm", "property": "Seebeck coefficient against doping and temperature", "of": {"carriers": "electrons"}, "method": {"name": "Boltzmann equation at a constant relaxation time, on HSE06's bands with spin–orbit coupling, as our own script fitted them to its levels and r²SCAN's", "program": "The DFT code and BoltzTraP2 26.3.1", "known_error": "In our tests on five undoped semimetals at 300 K, it had the wrong sign in two, and missed the measured coefficients by 8 to 79 μV/K, while it gave another, Fe₂VAl, a false gap of about 1 eV. In later tests with the DFT code on ScAs and WSi₂, whose bands overlap by over 1 eV, it had the right signs, and missed their small coefficients by up to 7 μV/K. Our only test on a doped crystal whose bands overlap by over 0.1 eV in r²SCAN was Cu₃SbSe₄, which is really a semiconductor, and there it missed measured coefficients by up to 370 μV/K."}, "notes": ["Each mass is that of one parabolic band with as many electrons and the same conductivity or Seebeck coefficient. Those are of the electrons alone, and count the undoped crystal's own among them.", "The values without an axis are for grains of all orientations side by side.", "While one sign of carrier conducts, the coefficient depends on how the relaxation time changes with energy, and not on its length. The second set of values has scattering in proportion to the density of states, which in doped crystals missed measurements by more, nearly always falling short, and sometimes had the wrong sign. Among undoped semimetals it had the measured sign in CoSi, NbP, NbAs, TaAs and ScAs, but on r²SCAN's bands not in Fe₂VAl.", "Doping only moves the Fermi level in the static crystal's bands, which is crude at 10²¹ per cm³. Phonon drag and polarons are left out, and whether the crystal can be so doped or so heated isn't calculated."], "caution": "Some of these results are doubtful; see the notes after them.", "values": {"seebeck_coefficient_microvolt_per_K": null}, "structure": {"cell": {"a": 8.735, "c": 8.426}, "sites": [["K", "4a", 0, 0, 0.25], ["Au", "16l", 0.1512, 0.6512, 0.1651], ["In", "8h", 0.3553, 0.8553, 0]], "relaxed_in": "r²SCAN", "starting_structure": "a measured one from the Crystallography Open Database"}, "ground_state": {"method": "r²SCAN", "program": "dft", "energy_above_hull_meV_per_atom": 0, "magnetic_order": "none"}, "notes_on_the_results": {"notes": ["The interpolation misses further points by about 43 meV and puts a band edge 43 meV beyond every calculated level, which is more than our check allows. So the figures are only a guide, and aren't counted as this crystal's values.", "The bands are r²SCAN's, corrected by a fit to HSE06's own levels at 59 k-points. Near the edges the fit misses a point that is left out of it by about 23 meV, on average.", "The bands have an overlap of 1.32 eV, against an overlap of 1.10 eV in r²SCAN with spin–orbit coupling. A narrow gap or an overlap can change much with the method, and these results with it. HSE06 was made self-consistent on a thin k-mesh, which can widen a narrow gap by about 0.05 eV.", "Within 0.3 eV of their bottom, the conduction bands have minima at a point near k = (0.02, 0, 0.42) (2 valleys) and at a point near k = (0, 0, 0.4) (2 valleys, 0.13 eV higher). Here k is in the reciprocal axes of the conventional cell. Valleys with a barrier of under 15 meV between them count as one.", "BoltzTraP2 interpolated the bands from 622 k-points that symmetry leaves distinct, and misses further points in and around the overlap by about 43 meV.", "If the real crystal has a gap, even HSE06 may leave it too narrow or closed, since the structure was relaxed without one, which can move the bonds that set it.", "The undoped crystal's own electrons and holes change the coefficient by 10 μV/K or more up to 10²¹ per cm³ at 300 K, up to 10²¹ at 600 K and up to 10²¹ at 900 K, and the second set's often at heavier doping and lower temperature too. Those values hang on the overlap, and on giving electrons and holes the same relaxation time.", "The undoped values hang on the overlap, and the coefficient above all on the assumption that electrons and holes have the same relaxation time. At 300 K the two sets disagree even in its sign, so the bands alone don't settle it.", "The highest power factor is sought among the dopings of 10¹⁷ to 10²¹ per cm³ that give the coefficient the carriers' own sign, and leave the Fermi level within 0.5 eV of the overlap. At 300, 600 and 900 K it is still rising at one of those limits. At 300, 600 and 900 K its coefficient is under 100 μV/K in size, so the carriers' own conduction of heat would leave a poor thermoelectric."]}, "run_times": {"this_property": ["r²SCAN+SOC single point with band energies, 14 runs (14 atoms, 192 k-points): from 21 s (bands at 5 k-points) to 94 s (bands at 64 k-points) on 16 vCPUs (Intel Xeon), summing to 12 min.", "Gaussian-process model of a hybrid's correction to the bands, 5 runs: 2 s each on 4 vCPUs, summing to 10 s.", "HSE06+SOC single point with band energies, 9 runs (14 atoms, 16 k-points, bands at 6 k-points, light settings): 84 s to 2.4 min each on 32 vCPUs (Intel Xeon), summing to 16 min.", "BoltzTraP2, band interpolation and Boltzmann transport (14 atoms, 12 bands, 622 irreducible k-points): 10 s on 4 vCPUs (AMD EPYC).", "BoltzTraP2, band interpolation and search for valleys (14 atoms, 12 bands, 622 irreducible k-points): 7 s on 4 vCPUs (AMD EPYC).", "Together these used 12 vCPU-hours."]}}